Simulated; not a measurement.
{"formula": "LiHgUCl6", "space_group": "P312", "property": "effective masses", "method": {"name": "r²SCAN+rVV10 without spin–orbit coupling or phonons, as the bare bands' conductivity masses, averaged over each edge's carriers at 300 K", "program": "The DFT code and BoltzTraP2 26.3.1"}, "notes": ["A carrier's mass is the harmonic mean over directions.", "The distance to the next band is the least at one k-point, among the states within 0.1 eV of the edge.", "The moments are held in their order, which a real crystal may have lost at 300 K. Another order, even of nearly the same energy, can halve or double a heavy mass.", "Values are capped at 50 mₑ. A heavier mass is only rough, and the interpolation's noise can make it far too light.", "In reality an actinide's 5f bands are much changed by spin–orbit coupling and by correlation, which are left out, so the figures for any edge that is made of them are only a rough guide.", "The remaining notes are on the crystal's structure and ground state.", "A partly filled 5f shell has several states in r²SCAN, and a calculation can end in one that is up to 0.1 eV per atom above the lowest, with another gap and another ranking of the magnetic orders. In our tests against measurement, r²SCAN bound uranium's fluorides and chlorides too strongly, by 0.06 to 0.24 eV per atom, and most at its highest valences.", "The ground state's moments on uranium are the spins alone, without the orbital moments that spin–orbit coupling brings. The real moments on uranium, and their order, may be quite different, or they may vanish.", "r²SCAN puts the filled 5f levels of uranium too high and the empty ones too low, so the real gap may be much wider than r²SCAN's, as it was by 1.5 to 2 eV in our tests of three dioxides.", "With spin–orbit coupling a gap in r²SCAN+rVV10 is usually too narrow, so it needn't be nearer the real one than the gap without.", "r²SCAN+rVV10 can choose the wrong magnetic order, or give one to a crystal that really has none."], "caution": "Some of these results are doubtful; see the notes after them.", "structure": {"cell": {"a": 6.433, "c": 8.201}, "sites": [["Li", "1a", 0, 0, 0], ["Hg", "1d", "1/3", "2/3", 0.5], ["U", "1e", "2/3", "1/3", 0], ["Cl", "6l", 0.3362, 0.0183, 0.1769]], "relaxed_in": "r²SCAN+rVV10", "starting_structure": "a calculated one from the Alexandria database"}, "values": {"electron_mass_mₑ": 44, "electron_masses_by_direction_mₑ": {"in the ab plane": 30, "along c": "over 50"}, "electron_density_of_states_mass_mₑ": 21, "effective_density_of_conduction_states_at_300_K_per_cm3": 2.5e+21, "distance_to_the_next_conduction_band_of_its_spin_eV": 0.0, "hole_mass_mₑ": 10, "hole_masses_by_direction_mₑ": {"in the ab plane": 10, "along c": 9.9}, "hole_density_of_states_mass_mₑ": 8.3, "effective_density_of_valence_states_at_300_K_per_cm3": 6e+20, "distance_to_the_next_valence_band_of_its_spin_eV": 0.0}, "ground_state": {"method": "r²SCAN+rVV10", "program": "dft", "energy_above_hull_meV_per_atom": 124, "magnetic_order": "antiferromagnetic"}, "notes_on_the_results": {"notes": ["Electrons: 29.8 mₑ in the ab plane and over 2100 along c, with a harmonic mean of 44.3. Their density-of-states mass, with all bands and valleys, is 21.4 mₑ. At the edge's own wavevector, the next band of its spin lies 0.03 eV higher. Among the states within 0.1 eV of the edge, that vertical distance falls to zero.", "The magnetic cell is twice as large as the crystal's primitive cell. That folds the bands, so the next band can be the same one, brought from another wavevector.", "The remaining notes are on the crystal's structure and ground state.", "The crystal's strongest bonds, judged by their lengths, formed layers before its relaxation, and now form a three-dimensional network."], "on_the_method": {"known_error": "We have no test on magnets or on bands as narrow as its electrons' and holes', whose masses depend strongly on the functional, and whose real carriers often hop as small polarons."}}, "run_times": {"this_property": ["r²SCAN+rVV10 single point with band energies, 6 runs (18 atoms, 75 k-points, spin-polarised): from 16 s (bands at 6 k-points) to 5.3 min (bands at 320 k-points) on 16 vCPUs, summing to 11 min.", "BoltzTraP2, band interpolation and Boltzmann transport (18 atoms, 22 bands, 82 irreducible k-points): 4 s on 4 vCPUs (AMD EPYC).", "Together these used 2.9 vCPU-hours."]}}